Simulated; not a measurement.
{"material": "Ca₀.₅Pb₀.₅Sn₀.₇₅Ti₀.₂₅O₃/KNbO₃ on Ca₀.₅Pb₀.₅Sn₀.₇₅Ti₀.₂₅O₃(001)", "family": "junctions of perovskite oxides", "design": {"substrate": "Ca0.5Pb0.5Sn0.75Ti0.25O3", "face": "001", "first": "Ca0.5Pb0.5Sn0.75Ti0.25O3", "second": "KNbO3"}, "junction": "Ca₀.₅Pb₀.₅Sn₀.₇₅Ti₀.₂₅O₃/KNbO₃ on Ca₀.₅Pb₀.₅Sn₀.₇₅Ti₀.₂₅O₃(001)", "structure": "perovskite", "substrate": "Ca₀.₅Pb₀.₅Sn₀.₇₅Ti₀.₂₅O₃", "face": "(001)", "method": {"program": "dft", "version": "0.2.0 for most permittivities and relaxations of superlattices", "settings": "PAW at 520 eV. Each layer is relaxed in r²SCAN as a strained bulk crystal. Its band edges are those of a dielectric-dependent hybrid, which is PBE0 with its share of exact exchange set once to the inverse of the layer's electronic permittivity in r²SCAN. r²SCAN adds the shifts from a finer k-mesh and from spin–orbit coupling. The potentials at the atoms of an r²SCAN superlattice line up the two layers, whose middles are held while the interfaces relax, and the barriers are the mean of its two interfaces'."}, "check_against_measurements": {"summary": "The barrier for holes was compared with five measured junctions (Schafranek et al., 2011; Treske et al., 2015; Baniecki et al., 2017; Kim et al., 2019; Hoffmann et al., 2026), which are too few for a verdict. Two of the five are photoemission values that their authors think 0.3 and 0.4 eV too small, and two more junctions were left out since laboratories disagree. Its mean error was 0.58 eV in a value, more than the measured values' mean size of 0.34 eV, and 0.43 eV in a change between two junctions, which beats predicting no change (0.73 eV) only through one of the five. Two barriers calculated as 1.1 eV were measured as 0.16 and 0.30 eV, and one calculated as −0.54 eV as 0.15 eV. HSE06, which hadn't been chosen beforehand, did better on the same five, with 0.37 eV in a value and 0.16 eV in a change. The barrier for electrons did worse than predicting no change, with a mean error of 1.2 eV on six junctions, whose values were derived from valence offsets and gaps, or from tunnelling fits that their authors call underestimates (Kim et al., 2017 and 2019; Cho et al., 2021). Alloys and the gaps are unchecked.", "properties": {"barrier for holes": {"bar": "missed, with too few cases, an error in a change of 0.43 eV, against a bar of 0.35 and 0.73 for predicting no change, and an error in a value of 0.58 eV, against a bar of 0.17", "least_change_taken_as_resolved": "0.75 eV"}}, "failed": {"barrier for electrons": "an error in a change of 0.83 eV, against a bar of 0.13 and 0.27 for predicting no change"}}, "warnings": "An alloy is one small ordered cell, the interfaces are undoped, and the atoms don't vibrate. Whether a layer could be grown, or would relax its strain, separate or take another structure, is untested. Each bulk layer keeps a centre of inversion, so a ferroelectric is calculated unpolarised. The superlattice's free planes can polarise. In five junctions with a titanate, barring their moves in the plane changed the r²SCAN line-up by up to 0.05 eV. Relaxed in the DFT code's r²SCAN, eleven alloys' lattice constants lay from 0.1% below to 0.8% above the interpolated ones, so an alloy's strains can be out by that much. Two B cations in equal amounts are in rock-salt order, whose gap may be far from a random alloy's. The layers share an AO plane at one interface and a BO₂ plane at the other, and the barriers are the mean of the two. Those planes leave no charge even where the cations' valences differ, so any electron gas is left out.", "definitions": "The barrier for electrons is the second layer's conduction edge less the first's, and that for holes is the first's valence edge less the second's. Of the four methods, the last is the result, and the only one that the check against measurements speaks of. The substrate only sets the lattice in the plane. Strain is positive under tension, against a lattice that in an alloy is interpolated linearly between calculated ones.", "barriers_from_the_first_layer_into_the_second_eV": {"r²SCAN": {"electrons": -1.361, "holes": 0.683}, "HSE06": {"electrons": -1.593, "holes": 0.908}, "dielectric-dependent hybrid": {"electrons": -1.604, "holes": 0.732}, "that hybrid with spin–orbit coupling": {"electrons": -1.578, "holes": 0.735}}, "calculated_alignment": "staggered (type II)", "layers": [{"material": "Ca₀.₅Pb₀.₅Sn₀.₇₅Ti₀.₂₅O₃", "is_an_ordered_model_of_an_alloy": true, "strains_along_the_cell_vectors_in_the_plane_percent": [0.0, 0.0], "principal_strains_in_the_plane_percent": [0.0, 0.0], "strain_along_the_growth_percent": -0.01, "mean_bonds_A": {"Sn–O": 2.061, "Ti–O": 1.978}, "mean_B_O_B_angles_degrees": {"in the plane": 155.1, "across the plane": 154.0}, "electronic_permittivity_r2scan": 5.05, "share_of_exact_exchange": 0.198, "orbitals_of_the_edges_r2scan": {"valence": {"O 2p": 0.694, "Sn 5p": 0.006, "Pb 6s": 0.29}, "conduction": {"O 2s": 0.046, "O 2p": 0.07, "Sn 5s": 0.01, "Sn 5p": 0.049, "Ti 3d": 0.72, "Ca 4s": 0.013, "Pb 6p": 0.09}}, "gap_eV": {"r²SCAN": 2.637, "HSE06": 3.528, "dielectric-dependent hybrid": 3.828, "that hybrid with spin–orbit coupling": 3.753}, "structure_before_relaxing_A": {"symbols": ["O", "O", "O", "O", "O", "O", "O", "O", "O", "O", "O", "O", "Sn", "Sn", "Sn", "Ti", "Ca", "Pb", "Ca", "Pb"], "cell": [[5.627, 0.0, 0.0], [0.0, 5.627, 0.0], [0.0, 0.0, 7.958]], "positions": [[1.266075, 1.547425, -0.198944], [4.079575, 1.266075, 0.198944], [1.547425, 4.360925, -0.198944], [4.360925, 4.079575, 0.198944], [0.281358, 0.0, 1.9895], [2.532142, 2.8135, 1.9895], [1.266075, 1.547425, 4.177944], [4.079575, 1.266075, 3.780056], [1.547425, 4.360925, 4.177944], [4.360925, 4.079575, 3.780056], [-0.281358, 0.0, 5.9685], [3.094858, 2.8135, 5.9685], [0.0, 0.0, 0.0], [2.8135, 2.8135, 0.0], [0.0, 0.0, 3.979], [2.8135, 2.8135, 3.979], [2.8135, 0.0, 1.9895], [0.0, 2.8135, 1.9895], [2.8135, 0.0, 5.9685], [0.0, 2.8135, 5.9685]]}, "structure_after_relaxing_A": {"symbols": ["O", "O", "O", "O", "O", "O", "O", "O", "O", "O", "O", "O", "Sn", "Sn", "Sn", "Ti", "Ca", "Pb", "Ca", "Pb"], "cell": [[5.627, 0.0, 0.0], [0.0, 5.627, 0.0], [0.052488, 0.017867, 7.957234]], "positions": [[1.265532, 1.614237, 7.605653], [3.96101, 1.153481, 0.397869], [1.718479, 4.491386, 7.559364], [4.413956, 4.03063, 0.35158], [0.536703, -0.01775, 1.99211], [2.470629, 2.985164, 2.049521], [1.341607, 1.572673, 4.266529], [4.013323, 1.24839, 3.642733], [1.666165, 4.396477, 4.314501], [4.337881, 4.072194, 3.690705], [5.142785, 0.035617, 5.965124], [3.20886, 2.659703, 5.907713], [-0.0, -0.0, -0.0], [2.8135, 2.8135, 0.0], [0.026244, 0.008934, 3.978617], [2.839744, 2.822434, 3.978617], [2.878955, -0.213275, 2.05512], [-0.049441, 2.71488, 2.035288], [2.800533, 0.231142, 5.902114], [0.10193, 2.929987, 5.921946]]}}, {"material": "KNbO₃", "is_an_ordered_model_of_an_alloy": false, "strains_along_the_cell_vectors_in_the_plane_percent": [-0.44, -0.44], "principal_strains_in_the_plane_percent": [-0.44, -0.44], "strain_along_the_growth_percent": 0.17, "mean_bonds_A": {"Nb–O": 1.993}, "mean_B_O_B_angles_degrees": {"in the plane": 180.0, "across the plane": 180.0}, "electronic_permittivity_r2scan": 5.71, "share_of_exact_exchange": 0.175, "orbitals_of_the_edges_r2scan": {"valence": {"O 2p": 1.0}, "conduction": {"Nb 4d": 1.0}}, "gap_eV": {"r²SCAN": 1.959, "HSE06": 2.842, "dielectric-dependent hybrid": 2.955, "that hybrid with spin–orbit coupling": 2.91}, "structure_before_relaxing_A": {"symbols": ["O", "O", "O", "O", "O", "O", "O", "O", "O", "O", "O", "O", "Nb", "Nb", "Nb", "Nb", "K", "K", "K", "K"], "cell": [[5.627, 0.0, 0.0], [0.0, 5.627, 0.0], [0.0, 0.0, 8.013286]], "positions": [[1.266075, 1.547425, -0.200361], [4.079575, 1.266075, 0.200361], [1.547425, 4.360925, -0.200361], [4.360925, 4.079575, 0.200361], [0.28131, 0.0, 2.003321], [2.53219, 2.8135, 2.003321], [1.266075, 1.547425, 4.207003], [4.079575, 1.266075, 3.806282], [1.547425, 4.360925, 4.207003], [4.360925, 4.079575, 3.806282], [-0.28131, 0.0, 6.009964], [3.09481, 2.8135, 6.009964], [0.0, 0.0, 0.0], [2.8135, 2.8135, 0.0], [0.0, 0.0, 4.006643], [2.8135, 2.8135, 4.006643], [2.8135, 0.0, 2.003321], [0.0, 2.8135, 2.003321], [2.8135, 0.0, 6.009964], [0.0, 2.8135, 6.009964]]}, "structure_after_relaxing_A": {"symbols": ["O", "O", "O", "O", "O", "O", "O", "O", "O", "O", "O", "O", "Nb", "Nb", "Nb", "Nb", "K", "K", "K", "K"], "cell": [[5.627, 0.0, 0.0], [0.0, 5.627, 0.0], [0.0, 0.0, 8.005874]], "positions": [[1.40682, 1.406673, 8.006011], [4.22032, 1.406827, -0.000137], [1.40668, 4.220173, 8.006011], [4.22018, 4.220327, -0.000137], [8.6e-05, -0.000285, 2.001469], [2.813414, 2.813215, 2.001469], [1.40682, 1.406673, 4.0028], [4.22032, 1.406827, 4.003074], [1.40668, 4.220173, 4.0028], [4.22018, 4.220327, 4.003074], [5.626914, 0.000285, 6.004406], [2.813586, 2.813785, 6.004406], [0.0, 0.0, 0.0], [2.8135, 2.8135, 0.0], [0.0, -0.0, 4.002937], [2.8135, 2.8135, 4.002937], [2.813652, -0.000202, 2.001469], [-0.000152, 2.813298, 2.001469], [2.813348, 0.000202, 6.004406], [0.000152, 2.813702, 6.004406]]}}], "superlattice": {"thicknesses_A": {"Ca₀.₅Pb₀.₅Sn₀.₇₅Ti₀.₂₅O₃": 21.9, "KNbO₃": 26.0}, "atoms_held": [1, 3, 6, 8, 11, 14, 17, 20, 23, 26, 29, 31, 34, 36, 39, 42, 45, 48, 51, 53, 56, 59, 63, 66, 70, 73, 76, 79, 82, 85, 89, 92, 95, 98, 102, 105, 108, 111, 115, 118], "structure_before_relaxing_A": {"symbols": ["O", "O", "O", "O", "O", "O", "O", "O", "O", "O", "O", "O", "O", "O", "O", "O", "O", "O", "O", "O", "O", "O", "O", "O", "O", "O", "O", "O", "O", "O", "O", "O", "O", "Sn", "Sn", "Sn", "Sn", "Sn", "Sn", "Sn", "Sn", "Ti", "Ti", "Ti", "Ca", "Ca", "Ca", "Pb", "Pb", "Pb", "Ca", "Ca", "Pb", "Pb", "Pb", "O", "O", "O", "O", "O", "O", "O", "O", "O", "O", "O", "O", "O", "O", "O", "O", "O", "O", "O", "O", "O", "O", "O", "O", "O", "O", "O", "O", "O", "O", "O", "O", "O", "O", "O", "O", "O", "O", "O", "Nb", "Nb", "Nb", "Nb", "Nb", "Nb", "Nb", "Nb", "Nb", "Nb", "Nb", "Nb", "Nb", "K", "K", "K", "K", "K", "K", "K", "K", "K", "K", "K", "K", "K"], "cell": [[5.627, 0.0, 0.0], [0.0, 5.627, 0.0], [0.144342, 0.049134, 47.901484]], "positions": [[1.357386, 1.645504, 47.549903], [1.265532, 1.614237, 7.605653], [1.31802, 1.632104, 15.562887], [4.013498, 1.171348, 8.355103], [4.065986, 1.189215, 16.312337], [1.810333, 4.522653, 47.503614], [1.718479, 4.491386, 7.559364], [1.770967, 4.509253, 15.516598], [4.466444, 4.048497, 8.308814], [4.518932, 4.066364, 16.266048], [0.536703, 5.60925, 1.99211], [0.589191, 5.627117, 9.949344], [0.641679, 5.644984, 17.906578], [2.470629, 2.985164, 2.049521], [2.523117, 3.003031, 10.006755], [2.575605, 3.020898, 17.963989], [1.341607, 1.572673, 4.266529], [1.394095, 1.59054, 12.223763], [1.446583, 1.608407, 20.180997], [4.013323, 1.24839, 3.642733], [4.065811, 1.266257, 11.599967], [4.118299, 1.284124, 19.557201], [1.666165, 4.396477, 4.314501], [1.718653, 4.414344, 12.271735], [1.771141, 4.432211, 20.228969], [4.337881, 4.072194, 3.690705], [4.390369, 4.090061, 11.647939], [4.442857, 4.107928, 19.605173], [5.142785, 0.035617, 5.965124], [5.195273, 0.053484, 13.922358], [3.20886, 2.659703, 5.907713], [3.261348, 2.67757, 13.864947], [3.313836, 2.695437, 21.822181], [-0.0, -0.0, 0.0], [0.052488, 0.017867, 7.957234], [0.104976, 0.035734, 15.914468], [2.865988, 2.831367, 7.957234], [2.918476, 2.849234, 15.914468], [0.026244, 0.008934, 3.978617], [0.078732, 0.026801, 11.935851], [0.13122, 0.044668, 19.893085], [2.839744, 2.822434, 3.978617], [2.892232, 2.840301, 11.935851], [2.94472, 2.858168, 19.893085], [2.878955, 5.413725, 2.05512], [2.931443, 5.431592, 10.012354], [2.983931, 5.449459, 17.969588], [5.577559, 2.71488, 2.035288], [5.630047, 2.732747, 9.992522], [0.055535, 2.750614, 17.949756], [2.800533, 0.231142, 5.902114], [2.853021, 0.249009, 13.859348], [0.10193, 2.929987, 5.921946], [0.154418, 2.947854, 13.87918], [0.206906, 2.965721, 21.836414], [1.551162, 1.455807, 23.883999], [1.551162, 1.455807, 31.889873], [1.551162, 1.455807, 39.895747], [4.364662, 1.455961, 23.883725], [4.364662, 1.455961, 31.889599], [4.364662, 1.455961, 39.895473], [4.364662, 1.455961, 47.901347], [1.551022, 4.269307, 23.883999], [1.551022, 4.269307, 31.889873], [1.551022, 4.269307, 39.895747], [4.364522, 4.269461, 23.883725], [4.364522, 4.269461, 31.889599], [4.364522, 4.269461, 39.895473], [4.364522, 4.269461, 47.901347], [0.144428, 0.048849, 25.885331], [0.144428, 0.048849, 33.891205], [0.144428, 0.048849, 41.897079], [2.957756, 2.862349, 25.885331], [2.957756, 2.862349, 33.891205], [2.957756, 2.862349, 41.897079], [1.551162, 1.455807, 27.886662], [1.551162, 1.455807, 35.892536], [1.551162, 1.455807, 43.89841], [4.364662, 1.455961, 27.886936], [4.364662, 1.455961, 35.89281], [4.364662, 1.455961, 43.898684], [1.551022, 4.269307, 27.886662], [1.551022, 4.269307, 35.892536], [1.551022, 4.269307, 43.89841], [4.364522, 4.269461, 27.886936], [4.364522, 4.269461, 35.89281], [4.364522, 4.269461, 43.898684], [0.144256, 0.049419, 21.882394], [0.144256, 0.049419, 29.888268], [0.144256, 0.049419, 37.894142], [0.144256, 0.049419, 45.900016], [2.957928, 2.862919, 29.888268], [2.957928, 2.862919, 37.894142], [2.957928, 2.862919, 45.900016], [0.144342, 0.049134, 23.883862], [0.144342, 0.049134, 31.889736], [0.144342, 0.049134, 39.89561], [2.957842, 2.862634, 23.883862], [2.957842, 2.862634, 31.889736], [2.957842, 2.862634, 39.89561], [2.8135, 2.8135, -0.0], [0.144342, 0.049134, 27.886799], [0.144342, 0.049134, 35.892673], [0.144342, 0.049134, 43.898547], [2.957842, 2.862634, 27.886799], [2.957842, 2.862634, 35.892673], [2.957842, 2.862634, 43.898547], [2.957994, 0.048932, 25.885331], [2.957994, 0.048932, 33.891205], [2.957994, 0.048932, 41.897079], [0.14419, 2.862432, 25.885331], [0.14419, 2.862432, 33.891205], [0.14419, 2.862432, 41.897079], [2.95769, 0.049336, 21.882394], [2.95769, 0.049336, 29.888268], [2.95769, 0.049336, 37.894142], [2.95769, 0.049336, 45.900016], [0.144494, 2.862836, 29.888268], [0.144494, 2.862836, 37.894142], [0.144494, 2.862836, 45.900016]]}, "structure_after_relaxing_A": {"symbols": ["O", "O", "O", "O", "O", "O", "O", "O", "O", "O", "O", "O", "O", "O", "O", "O", "O", "O", "O", "O", "O", "O", "O", "O", "O", "O", "O", "O", "O", "O", "O", "O", "O", "Sn", "Sn", "Sn", "Sn", "Sn", "Sn", "Sn", "Sn", "Ti", "Ti", "Ti", "Ca", "Ca", "Ca", "Pb", "Pb", "Pb", "Ca", "Ca", "Pb", "Pb", "Pb", "O", "O", "O", "O", "O", "O", "O", "O", "O", "O", "O", "O", "O", "O", "O", "O", "O", "O", "O", "O", "O", "O", "O", "O", "O", "O", "O", "O", "O", "O", "O", "O", "O", "O", "O", "O", "O", "O", "O", "Nb", "Nb", "Nb", "Nb", "Nb", "Nb", "Nb", "Nb", "Nb", "Nb", "Nb", "Nb", "Nb", "K", "K", "K", "K", "K", "K", "K", "K", "K", "K", "K", "K", "K"], "cell": [[5.627, 0.0, 0.0], [0.0, 5.627, 0.0], [0.144342, 0.049134, 47.901484]], "positions": [[1.480168, 1.586168, 47.83216], [1.265532, 1.614237, 7.605653], [1.313965, 1.641487, 15.570388], [4.013498, 1.171348, 8.355103], [4.055147, 1.187903, 16.311445], [1.720899, 4.362634, 47.821236], [1.718479, 4.491386, 7.559364], [1.771201, 4.515678, 15.522892], [4.466444, 4.048497, 8.308814], [4.514874, 4.071631, 16.252463], [0.460365, 5.604506, 2.017901], [0.589191, 5.627117, 9.949344], [0.6118, 5.631719, 17.895855], [2.551733, 2.935266, 2.042677], [2.523117, 3.003031, 10.006755], [2.62204, 3.009626, 17.944341], [1.308075, 1.591294, 4.247159], [1.394095, 1.59054, 12.223763], [1.459801, 1.578861, 20.059906], [3.986676, 1.235697, 3.642709], [4.065811, 1.266257, 11.599967], [4.179644, 1.3511, 19.602082], [1.6565, 4.403629, 4.291172], [1.718653, 4.414344, 12.271735], [1.598079, 4.252247, 20.098264], [4.326309, 4.063558, 3.714836], [4.390369, 4.090061, 11.647939], [4.377226, 4.151073, 19.691621], [5.134861, 0.044789, 5.972801], [5.195273, 0.053484, 13.922358], [3.198049, 2.651443, 5.909131], [3.261348, 2.67757, 13.864947], [3.072428, 2.833394, 21.924118], [0.009451, -0.01067, 0.006453], [0.052488, 0.017867, 7.957234], [0.098122, 0.044538, 15.910989], [2.865988, 2.831367, 7.957234], [2.923941, 2.853706, 15.895697], [0.00164, 0.014574, 3.991391], [0.078732, 0.026801, 11.935851], [0.125158, 0.048089, 19.891969], [2.846615, 2.828753, 3.977984], [2.892232, 2.840301, 11.935851], [2.891009, 2.822112, 19.829723], [2.827855, 5.435154, 2.016564], [2.931443, 5.431592, 10.012354], [2.968852, 5.47392, 17.973578], [5.597766, 2.742806, 2.018169], [5.630047, 2.732747, 9.992522], [0.056654, 2.79887, 17.977636], [2.789582, 0.232862, 5.890395], [2.853021, 0.249009, 13.859348], [0.101138, 2.927475, 5.919894], [0.154418, 2.947854, 13.87918], [0.24953, 3.008509, 21.788946], [1.54154, 1.419761, 23.850542], [1.551162, 1.455807, 31.889873], [1.596215, 1.453597, 39.889856], [4.345058, 1.415969, 23.966049], [4.364662, 1.455961, 31.889599], [4.40572, 1.464407, 39.902489], [4.216208, 1.338471, 48.22091], [1.514802, 4.199621, 23.825392], [1.551022, 4.269307, 31.889873], [1.596263, 4.273899, 39.88855], [4.362053, 4.230022, 23.965678], [4.364522, 4.269461, 31.889599], [4.405581, 4.262901, 39.901378], [4.44184, 4.152155, 48.162801], [0.182162, 0.038304, 25.889105], [0.144428, 0.048849, 33.891205], [0.174155, 0.048636, 41.890605], [2.919218, 2.862337, 25.914401], [2.957756, 2.862349, 33.891205], [2.947625, 2.866287, 41.899941], [1.542743, 1.480791, 27.911442], [1.551162, 1.455807, 35.892536], [1.533702, 1.466697, 43.925694], [4.371172, 1.481628, 27.88341], [4.364662, 1.455961, 35.89281], [4.34265, 1.458752, 43.851885], [1.552671, 4.301696, 27.913243], [1.551022, 4.269307, 35.892536], [1.533231, 4.264855, 43.932758], [4.364187, 4.302012, 27.888662], [4.364522, 4.269461, 35.89281], [4.338249, 4.275357, 43.86109], [0.00189, -0.028049, 21.947963], [0.137818, 0.057517, 29.893899], [0.144256, 0.049419, 37.894142], [0.048948, 0.058327, 45.858348], [2.963057, 2.870314, 29.901269], [2.957928, 2.862919, 37.894142], [3.08359, 2.843828, 45.92953], [0.145924, 0.141719, 23.932021], [0.144342, 0.049134, 31.889736], [0.050342, 0.050489, 39.911169], [2.996879, 2.93761, 23.848483], [2.957842, 2.862634, 31.889736], [2.86353, 2.864245, 39.875537], [2.775798, 2.798089, -0.022274], [0.147162, -0.058506, 27.920404], [0.144342, 0.049134, 35.892673], [0.250747, 0.055871, 43.92734], [2.955892, 2.751758, 27.870957], [2.957842, 2.862634, 35.892673], [3.074399, 2.866702, 43.859847], [2.956152, 0.031108, 25.90758], [2.957994, 0.048932, 33.891205], [2.962615, 0.051632, 41.89201], [0.152706, 2.857459, 25.911181], [0.14419, 2.862432, 33.891205], [0.159187, 2.865959, 41.893693], [2.953449, 0.081591, 21.865773], [2.958765, 0.025178, 29.903338], [2.95769, 0.049336, 37.894142], [2.988301, 0.057773, 45.885843], [0.143304, 2.836784, 29.903144], [0.144494, 2.862836, 37.894142], [0.17909, 2.884785, 45.884206]]}}, "run_times": ["r²SCAN relaxation of a strained layer in the DFT code, 4 runs (20 atoms): 25 to 96 s each on 16 vCPUs (Intel Xeon).", "r²SCAN bands and permittivity of a strained layer in the DFT code, 2 runs (20 atoms): 105 to 180 s each on 16 vCPUs (Intel Xeon).", "r²SCAN, HSE06, dielectric-dependent hybrid and spin–orbit levels of a strained layer in the DFT code, 2 runs (20 atoms): 159 to 231 s each on 16 vCPUs (Intel Xeon).", "r²SCAN relaxation of the superlattice (120 atoms): 310 s on 16 vCPUs (AMD EPYC)."]}